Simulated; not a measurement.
{"formula": "NaCu3Ru4O12", "space_group": "Im-3", "property": "electric field gradients and quadrupole couplings", "method": {"name": "r²SCAN+U (U = 3 eV on Cu)", "program": "dft", "known_error": "In our tests on 74 crystals, none a known magnet or with a U, 83 quadrupole couplings lay typically 10% from the measured ones, but small ones can be far off, and in four salts with nearly degenerate d orbitals Fe's Mössbauer splittings were mostly 1.6 to 3 times too large."}, "notes": ["The gradients are for atoms at rest. Vzz is the tensor's principal value of largest size. A coupling is the size of eQVzz/h, for the isotope's tabulated quadrupole moment Q (Stone, IAEA, INDC(NDS)-0833, 2021).", "The gradients are those of the magnetic state, whose order, uneven filling of the orbitals or slight distortion can give a site a gradient or an asymmetry that the structure's symmetry forbids. Where it makes a site's atoms differ, the largest is given. An NQR line leaves out the hyperfine field of that order, which would split it.", "The remaining notes are on the crystal's structure and ground state.", "r²SCAN+U can choose the wrong magnetic order, or give one to a crystal that really has none."], "caution": "Some of these results are doubtful; see the notes after them.", "structure": {"cell": {"a": 7.396}, "sites": [["Na", "2a", 0, 0, 0], ["Cu", "6b", 0, 0.5, 0.5], ["Ru", "8c", 0.25, 0.25, 0.25], ["O", "24g", 0, 0.1776, 0.3099]], "relaxed_in": "r²SCAN+U (U = 3 eV on Cu)", "starting_structure": "a measured one from the Crystallography Open Database"}, "values": {"sites": {"Na": {"Vzz_1e21_V_per_m2": 0.0}, "Cu": {"Vzz_1e21_V_per_m2": -8.39, "asymmetry": 0.17, "Vzz_axis": "along ⟨100⟩", "isotope": "63Cu", "quadrupole_coupling_size_MHz": 44.7, "highest_NQR_line_MHz": 22.4}, "Ru": {"Vzz_1e21_V_per_m2": -0.91, "asymmetry": 0.0, "isotope": "101Ru", "quadrupole_coupling_size_MHz": 10.2, "highest_NQR_line_MHz": 3.05}, "O": {"Vzz_1e21_V_per_m2": -8.78, "asymmetry": 0.44, "isotope": "17O", "quadrupole_coupling_size_MHz": 5.43, "highest_NQR_line_MHz": 1.57}}}, "ground_state": {"method": "r²SCAN+U", "program": "dft", "energy_above_hull_meV_per_atom": 5, "magnetic_order": "ferrimagnetic"}, "notes_on_the_results": {"notes": ["By Löwdin's projections, Cu's d orbitals hold 9.31 electrons, and dxy + dx²−y² − (dxz + dyz)/2 − dz² is −0.60, with z along the axis of Vzz. These counts move charge from anions to cations, so they compare only between sites with like neighbours, and to about 0.03 electron. A positive imbalance makes Vzz more positive, but uneven p orbitals, which aren't counted, often outweigh it.", "At Ru and O, a coarser mesh of k-points may change the gradient by up to a quarter, or by 0.04 × 10²¹ V/m² where it is small.", "The remaining notes are on the crystal's structure and ground state.", "The electrons with a U may settle in several states, and this is the lowest that a search found in this cell.", "The crystal comes out as a metal with its U, which suits insulators: a U favours moments, and an order of charges or orbitals that would open a gap can be missed.", "The ground state leaves out spin–orbit coupling, which is strong on Ru, and can change or remove the moments, and with them the order and any gap."]}, "run_times": {"this_property": ["r²SCAN+U single point with electric field gradients, 2 runs (20 atoms, spin-polarised): 30 s (8×8×8 k-mesh) and 34 s (864 k-points) on 16 vCPUs (AMD EPYC).", "r²SCAN+U single point (20 atoms, 8×8×8 k-mesh, spin-polarised): 42 s on 16 vCPUs (AMD EPYC).", "Together these used 28 vCPU-minutes."]}}